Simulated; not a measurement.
{"title": "HF replacing H on (*Ge)(*GeH)(*Si)SiH, with a second HF as the proton's relay, on Si₀.₅Ge₀.₅(100)-(2×1), with one H on each dimer atom, at site 2", "sort": "exchange of an end group", "process": "chemical etching, by neutral molecules or atoms in a vacuum, with no ions, light or solvent", "equation": "(*Ge)(*GeH)(*Si)SiH + HF(g) + HF(g) → (*Ge)(*GeH)(*Si)SiF + HF(g) + H₂(g)", "notation": "A star marks an atom that is bound to the rest of the solid, a dot a dangling bond, and (g) one molecule or atom in the gas.", "surface": "Si₀.₅Ge₀.₅(100)-(2×1), with one H on each dimer atom.", "molecules": ["HF, hydrogen fluoride"], "series": [{"series": "A molecule breaks one of a surface atom's bonds (the etchant: HF; the surface: Si₀.₅Ge₀.₅(100)-(2×1), with one H on each dimer atom; the site: 2; the bond: to H; the atom's end groups: H; the atom's bonds to the solid: 3)", "what_changes": "the proton's relay", "here": "HF"}, {"series": "A molecule breaks one of a surface atom's bonds (the etchant: HF; the proton's relay: HF; the atom's end groups: H; the atom's bonds to the solid: 3; the kind of bond: an end group's)", "what_changes": "the surface and its site", "here": "Si₀.₅Ge₀.₅(100)-(2×1), with one H on each dimer atom; site 2; (*Ge)(*GeH)(*Si)SiH; bond to H"}], "method": {"slab": "The slab was cut from the bulk crystal, with 7 atomic layers and an H-capped back. The lowest 2 layers and their H are held. For this record DFT relaxed all but the 32 held atoms of the slab's 80 (Ge₂₈Si₂₈H₂₄), in a periodic cell of 11.07 by 11.07 Å at 90° (1.22 nm²) that is 25 Å high.", "dft": "Plane-wave PAW DFT, with a cutoff of 570 eV (around which the plane waves fade out), a 2×2 mesh of k-points shifted from Γ by 0.5 and 0.5 of a step, Gaussian smearing of 0.01 eV and a dipole correction. Each gas is one molecule in a box, at the same cutoff. Structures were converged on r²SCAN+rVV10's own forces, to 0.03 eV/Å unless a doubt says otherwise, by our optimiser, in which a learned potential only chooses the next point. Each energy is then a single point with a search for lower electronic states, magnetic ones included. The values in HSE06-D3(BJ), rev-vdW-DF2, RPBE and ωB97M-V are such single points on r²SCAN+rVV10's structures, and not those methods' own minima or saddles. RPBE has no dispersion term, so can put a state that dispersion binds, as it does a large adsorbed molecule, far too high.", "search": "Paths were searched with the potential PET-MAD (PET-MAD-S 1.6, learned from r²SCAN without spin), with D3(BJ) added. From 1 choice of reacting atoms it relaxed 179 poses with the bonds half made, tried to climb from 26 of them to saddles, and drove the bonds from 16 other starts, and found 42 paths, repeats included. 5 of the lowest paths were then tried in DFT. The record gives one that runs downhill from the gas if there is one, and otherwise the lowest, preferring those without side reactions. Each saddle has a negative curvature in DFT, and was followed down on both sides. A lower path, or another reaction altogether, may exist. Any barrier between the gas and the path's start wasn't searched for in DFT. Beside those counts, a second search from 40 new starts, with another learned potential, offered DFT two further paths. The lowest product was also sought by a second search, from new starts.", "clusters": "A value “on a cluster” is the slab's in ωB97M-V, plus the named method's less ωB97M-V's on H12F2Ge2Si2, which is cut from each structure around the reacting atoms, with H on its 8 cut bonds. A gas is its own cluster. Those runs are the DFT code's, all-electron and scalar-relativistic, with the functionals in x2c-TZVPPall with added diffuse functions, and with no counterpoise correction. CCSD(T) is on restricted Hartree–Fock orbitals, with a frozen core and frozen natural orbitals, in x2c-TZVPPall, and MP2 adds the step to x2c-QZVPPall with diffuse functions, without extrapolating. Whatever the cluster leaves out, such as most of a molecule's binding by dispersion, stays the hybrid's. As a test of the cut, the change from r²SCAN+rVV10 to ωB97M-V in the barrier differs by 0.02 eV between cluster and slab, or 2% of that value.", "zero_point_terms": "They are harmonic, from the vibrations of 10 atoms at and around the reacting bonds, with all the others held.", "warnings": "The optimiser's points go through the program's interface for dynamics, which can warn of a trajectory's energy whenever the search jumps to an unrelated structure. A real change of electronic state at a given structure shows against its single point, and is then listed as a doubt."}, "known_errors": ["Where 17 saddles from the same search were set against experiments, mostly for small molecules on silicon and metals, r²SCAN+rVV10's energy from the gas was off by 0.38 eV on average (70% of their mean size), and too low in 16. Against seven measured activation energies of eliminations from silanes, halodisilanes and germanes in the gas, r²SCAN+rVV10 with zero-point terms was off by 0.18 eV on average (8%), and missed our mark on the changes between like reactions (0.28 eV off, or about 100% of their mean size). On those molecules ωB97M-V (7%) and CCSD(T) (5%) met our marks. The highest step of one atom's removal didn't predict the measured activation energies of eight whole etches of Si and SiO₂, and missed our mark. Three of those, all by halogens or their atoms, had a stage for which no path to a stable product was found, and the other five were off by 0.8 eV on average (about 80%).", "In a random 44 steps with a whole barrier, a harder search from another seed moved that by a mean 0.04 eV (3%), and lowered no highest saddle by over 0.05 eV, but in two it found only a barrier 0.3 or 0.5 eV (5 or 48%) higher. Of eight with a partial or stray path, it lowered one by 1.05 eV (75% of those barriers' mean). Of 11 with no barrier, it gave a saddle in one. ", "Energies are electronic ones, extrapolated to no smearing, with no zero-point, thermal or entropy terms and no spin–orbit coupling. They hold for this slab and coverage, and the slab's size wasn't varied for this case."], "doubts": ["The alloy is one random arrangement, with each layer half Ge and every dimer Si–Ge, whereas Ge gathers at a real face."], "reacting_bonds": {"mechanism_searched": "The reacting Si atom gains F, and the H atom from which it parts gains H. The proton goes by way of a second HF, which takes it and gives up one of its own.", "site_and_mechanism": "by a relay", "bonds_to_form": ["Si49–F81", "F83–H82", "H73–H84"], "bonds_to_break": ["F81–H82", "F83–H84", "Si49–H73"]}, "outcome": "One saddle was found on the path.", "values": [{"quantity": "barrier", "definition": "The energy of the saddle less that of the path's start.", "eV": {"r²SCAN+rVV10": 1.14, "CCSD(T) on a cluster": 1.6, "HSE06-D3(BJ)": 1.3, "rev-vdW-DF2": 1.01, "RPBE": 1.17, "ωB97M-V": 1.43}, "agreement": "The slab's 4 methods with dispersion span 0.42 eV, or 37% of r²SCAN+rVV10's value.", "zero_point_term_to_add_eV": {"r²SCAN+rVV10": -0.11}}, {"quantity": "saddle's energy from the gas", "definition": "The energy of the saddle less that of the reactants apart. It's negative where the saddle lies below the gas's level.", "eV": {"r²SCAN+rVV10": 0.55, "CCSD(T) on a cluster": 1.14, "HSE06-D3(BJ)": 0.82, "rev-vdW-DF2": 0.53, "RPBE": 1.15, "ωB97M-V": 0.92}, "agreement": "The slab's 4 methods with dispersion agree on the sign, and span 0.39 eV, or 71% of r²SCAN+rVV10's value. RPBE, without dispersion, has the same sign as r²SCAN+rVV10.", "zero_point_term_to_add_eV": {"r²SCAN+rVV10": 0.01}}, {"quantity": "reverse barrier", "definition": "The energy of the saddle less that of the path's end.", "eV": {"r²SCAN+rVV10": 2.01, "CCSD(T) on a cluster": 2.48, "HSE06-D3(BJ)": 2.07, "rev-vdW-DF2": 1.91, "RPBE": 2.05, "ωB97M-V": 2.31}, "agreement": "The slab's 4 methods with dispersion span 0.40 eV, or 20% of r²SCAN+rVV10's value.", "zero_point_term_to_add_eV": {"r²SCAN+rVV10": 0.02}}, {"quantity": "adsorption energy", "definition": "The energy of the path's start less that of the reactants apart. It's negative where the gas binds, before it reacts. Only places near the reacting sites were searched.", "eV": {"CCSD(T) on a cluster": -0.45, "HSE06-D3(BJ)": -0.48, "rev-vdW-DF2": -0.48, "RPBE": -0.02, "ωB97M-V": -0.5}, "zero_point_term_to_add_eV": {"r²SCAN+rVV10": 0.12}}, {"quantity": "reaction energy", "definition": "The energy of the products apart less that of the reactants apart. It's negative where the step releases energy. The surface after was relaxed from this path's end, and may not be in its lowest form.", "eV": {"r²SCAN+rVV10": -1.04, "CCSD(T) on a cluster": -0.93, "HSE06-D3(BJ)": -0.86, "rev-vdW-DF2": -1.0, "RPBE": -0.87, "ωB97M-V": -0.96}, "agreement": "The slab's 4 methods with dispersion agree on the sign, and span 0.18 eV, or 17% of r²SCAN+rVV10's value. RPBE, without dispersion, has the same sign as r²SCAN+rVV10.", "zero_point_term_to_add_eV": {"r²SCAN+rVV10": -0.12}}, {"quantity": "reaction energy before anything leaves", "definition": "The energy of the path's end less that of the reactants apart.", "eV": {"r²SCAN+rVV10": -1.46, "CCSD(T) on a cluster": -1.34, "HSE06-D3(BJ)": -1.25, "rev-vdW-DF2": -1.38, "RPBE": -0.9, "ωB97M-V": -1.39}, "agreement": "The slab's 4 methods with dispersion agree on the sign, and span 0.21 eV, or 14% of r²SCAN+rVV10's value. RPBE, without dispersion, has the same sign as r²SCAN+rVV10.", "zero_point_term_to_add_eV": {"r²SCAN+rVV10": -0.01}}, {"quantity": "desorption energy of what leaves", "definition": "The energy of the products apart less that of the path's end. It includes the surface's relaxation afterwards, and no barrier to it was searched for.", "eV": {"r²SCAN+rVV10": 0.42, "CCSD(T) on a cluster": 0.41, "HSE06-D3(BJ)": 0.39, "rev-vdW-DF2": 0.38, "RPBE": 0.03, "ωB97M-V": 0.43}, "agreement": "The slab's 4 methods with dispersion agree on the sign, and span 0.05 eV, or 12% of r²SCAN+rVV10's value.", "zero_point_term_to_add_eV": {"r²SCAN+rVV10": -0.11}}], "rate_constants": {"about": "log₁₀ of rates in s⁻¹ over one saddle at one site, by harmonic transition-state theory. Each takes its method's energies, and r²SCAN+rVV10's quantum vibrations of the atoms that the zero-point terms cover, with those under 50 cm⁻¹ raised to that. The spread is that of the methods with dispersion. It isn't the whole error, since tunnelling, other paths, anharmonic motion and the other atoms' entropy are left out. None is given where a barrier is too low for the theory, or from a molecule that the method binds by under 3kT. They haven't been checked against measurements, and aren't rates of growth or etching.", "tables": [{"of": "From the path's start over the saddle. The molecule can desorb instead, so this doesn't rank gases by how readily they react.", "rates": [{"celsius": 25, "log10_per_second": {"r²SCAN+rVV10": -5.5, "CCSD(T) on a cluster": -13.3, "HSE06-D3(BJ)": -8.3, "rev-vdW-DF2": -3.4, "RPBE": null, "ωB97M-V": -10.4}, "spread_in_decades": 9.9}, {"celsius": 250, "log10_per_second": {"r²SCAN+rVV10": 1.7, "CCSD(T) on a cluster": -2.7, "HSE06-D3(BJ)": 0.1, "rev-vdW-DF2": 2.9, "RPBE": null, "ωB97M-V": -1.1}, "spread_in_decades": 5.6}, {"celsius": 600, "log10_per_second": {"r²SCAN+rVV10": 5.5, "CCSD(T) on a cluster": 2.9, "HSE06-D3(BJ)": 4.6, "rev-vdW-DF2": 6.2, "RPBE": null, "ωB97M-V": 3.8}, "spread_in_decades": 3.3}]}, {"of": "Backwards from the path's end over the saddle. The molecule can desorb instead, so this doesn't rank gases by how readily they react.", "rates": [{"celsius": 25, "log10_per_second": {"r²SCAN+rVV10": -23.3, "CCSD(T) on a cluster": -31.3, "HSE06-D3(BJ)": -24.3, "rev-vdW-DF2": -21.6, "RPBE": null, "ωB97M-V": -28.4}, "spread_in_decades": 9.7}, {"celsius": 250, "log10_per_second": {"r²SCAN+rVV10": -9.2, "CCSD(T) on a cluster": -13.8, "HSE06-D3(BJ)": -9.8, "rev-vdW-DF2": -8.2, "RPBE": null, "ωB97M-V": -12.1}, "spread_in_decades": 5.6}, {"celsius": 600, "log10_per_second": {"r²SCAN+rVV10": -1.9, "CCSD(T) on a cluster": -4.6, "HSE06-D3(BJ)": -2.2, "rev-vdW-DF2": -1.3, "RPBE": null, "ωB97M-V": -3.6}, "spread_in_decades": 3.3}]}]}, "notes": ["A separate search over sites and conformers found no product of this equation alone that lies more than 0.05 eV below this path's."], "states": {"about": "All of these are r²SCAN+rVV10's, unless a key names another method. An atom's number is its place in the cell, and a bonded neighbour is any atom within about 1.3 times the sum of the covalent radii, which at a saddle can be a mere contact. Energies count from the surface before the step, with any arriving gas far away. An imaginary wavenumber is from DFT's curvature along a direction that the optimiser's model gave, so its size is a lower limit. Stiff vibrations are the harmonic ones above 1300 cm⁻¹, of the atoms around the reacting bonds alone. Bader's charges are left out where their basins were doubtful, and on a slab with covalent bonds between like atoms, where their signs can mislead. Löwdin's are on another scale, and are too positive by the electrons that their orbitals miss, as their mean shows. A slab's gap and edges are those of the whole thin slab at its k-points, surface states and underside included, so they aren't the material's own. Those points omit Γ, so they can overstate even the slab's gap, and serve only to compare states. Where a molecule has no bound empty level, its LUMO is a state of its box. The dipole is the whole cell's, and is positive where its positive end is on top.", "in_order": [{"state": "the surface before the step", "is": "a minimum", "lengths_Å": {"Si49–H73": 1.49}, "stiff_vibrations_per_cm": [2055, 2160], "bonded_neighbours_Å": {"Si49": "H73 1.49, Si42 2.36, Ge41 2.40, Ge52 2.45", "H73": "Si49 1.49"}, "loewdin_charges_e": {"Si49": 0.2, "H73": -0.04, "mean of all atoms": 0.03}, "gap_eV": {"r²SCAN+rVV10": 1.68, "HSE06-D3(BJ)": 2.07}, "band_edges_from_the_vacuum_eV": {"r²SCAN+rVV10": {"highest_filled": -5.06, "lowest_empty": -3.38}, "HSE06-D3(BJ)": {"highest_filled": -5.27, "lowest_empty": -3.2}}, "dipole_e_Å": 0.01}, {"state": "the first arriving gas", "is": "a molecule of HF", "lengths_Å": {"F81–H82": 0.92}, "stiff_vibrations_per_cm": [4095], "bonded_neighbours_Å": {"F81": "H82 0.92", "H82": "F81 0.92"}, "loewdin_charges_e": {"F81": -0.46, "H82": 0.53, "mean of all atoms": 0.04}, "homo_lumo_gap_eV": {"r²SCAN+rVV10": 9.73, "HSE06-D3(BJ)": 10.74}}, {"state": "the second arriving gas", "is": "a molecule of HF", "lengths_Å": {"F83–H84": 0.92}, "stiff_vibrations_per_cm": [4095], "bonded_neighbours_Å": {"F83": "H84 0.92", "H84": "F83 0.92"}, "loewdin_charges_e": {"F83": -0.46, "H84": 0.53, "mean of all atoms": 0.04}, "homo_lumo_gap_eV": {"r²SCAN+rVV10": 9.73, "HSE06-D3(BJ)": 10.74}}, {"state": "the path's start", "is": "a minimum", "lengths_Å": {"Si49–F81": 3.67, "F83–H82": 1.74, "H73–H84": 1.51, "F81–H82": 0.94, "F83–H84": 0.95, "Si49–H73": 1.51}, "stiff_vibrations_per_cm": [2042, 2061, 3527, 3756], "bonded_neighbours_Å": {"Si49": "H73 1.51, Si42 2.36, Ge41 2.39, Ge52 2.44", "H73": "Si49 1.51", "F81": "H82 0.94", "H82": "F81 0.94", "F83": "H84 0.95", "H84": "F83 0.95"}, "loewdin_charges_e": {"Si49": 0.19, "H73": -0.1, "F81": -0.47, "H82": 0.49, "F83": -0.43, "H84": 0.48, "mean of all atoms": 0.03}, "gap_eV": {"r²SCAN+rVV10": 1.67, "HSE06-D3(BJ)": 2.07}, "dipole_e_Å": -0.05}, {"state": "the saddle", "is": "a saddle", "energy_eV": 0.55, "lengths_Å": {"Si49–F81": 2.02, "F83–H82": 1.11, "H73–H84": 0.92, "F81–H82": 1.18, "F83–H84": 1.27, "Si49–H73": 1.69}, "angles_deg": {"H82–F81–Si49": 108, "H73–Si49–F81": 81, "F81–H82–F83": 159, "H84–F83–H82": 83, "F83–H84–H73": 167, "Si49–H73–H84": 119}, "imaginary_wavenumber_per_cm": 952, "stiff_vibrations_per_cm": [1417, 1453, 1767, 2031, 2280], "bonded_neighbours_Å": {"Si49": "H73 1.69, F81 2.02, Si42 2.35, Ge41 2.39, Ge52 2.52", "H73": "H84 0.92, Si49 1.69", "F81": "H82 1.18, Si49 2.02", "H82": "F83 1.11, F81 1.18", "F83": "H82 1.11, H84 1.27", "H84": "H73 0.92, F83 1.27"}, "loewdin_charges_e": {"Si49": 0.5, "H73": -0.08, "F81": -0.48, "H82": 0.46, "F83": -0.42, "H84": 0.31, "mean of all atoms": 0.03}, "gap_eV": {"r²SCAN+rVV10": 1.6, "HSE06-D3(BJ)": 2.0}, "dipole_e_Å": -0.05}, {"state": "the path's end", "is": "a minimum", "energy_eV": -1.46, "lengths_Å": {"Si49–F81": 1.65, "F83–H82": 0.94, "H73–H84": 0.74, "F81–H82": 1.71, "F83–H84": 3.98, "Si49–H73": 3.88}, "stiff_vibrations_per_cm": [2058, 3769, 4409], "bonded_neighbours_Å": {"Si49": "F81 1.65, Si42 2.36, Ge41 2.39, Ge52 2.45", "H73": "H84 0.74", "F81": "Si49 1.65", "H82": "F83 0.94", "F83": "H82 0.94", "H84": "H73 0.74"}, "loewdin_charges_e": {"Si49": 0.68, "H73": 0.03, "F81": -0.47, "H82": 0.49, "F83": -0.47, "H84": 0.04, "mean of all atoms": 0.03}, "gap_eV": {"r²SCAN+rVV10": 1.6, "HSE06-D3(BJ)": 2.0}, "dipole_e_Å": -0.07}, {"state": "the surface after the step", "is": "a minimum", "lengths_Å": {"Si49–F81": 1.61}, "stiff_vibrations_per_cm": [2058], "bonded_neighbours_Å": {"Si49": "F81 1.61, Si42 2.36, Ge41 2.39, Ge52 2.45", "F81": "Si49 1.61"}, "loewdin_charges_e": {"Si49": 0.73, "F81": -0.47, "mean of all atoms": 0.03}, "gap_eV": {"r²SCAN+rVV10": 1.62, "HSE06-D3(BJ)": 2.02}, "band_edges_from_the_vacuum_eV": {"r²SCAN+rVV10": {"highest_filled": -5.23, "lowest_empty": -3.61}, "HSE06-D3(BJ)": {"highest_filled": -5.45, "lowest_empty": -3.43}}, "dipole_e_Å": -0.1}, {"state": "the first leaving gas", "is": "a molecule of HF", "lengths_Å": {"F83–H82": 0.92}, "stiff_vibrations_per_cm": [4095], "bonded_neighbours_Å": {"H82": "F83 0.92", "F83": "H82 0.92"}, "loewdin_charges_e": {"H82": 0.53, "F83": -0.46, "mean of all atoms": 0.04}, "homo_lumo_gap_eV": {"r²SCAN+rVV10": 9.73, "HSE06-D3(BJ)": 10.74}}, {"state": "the second leaving gas", "is": "a molecule of H₂", "lengths_Å": {"H73–H84": 0.74}, "stiff_vibrations_per_cm": [4424], "bonded_neighbours_Å": {"H73": "H84 0.74", "H84": "H73 0.74"}, "loewdin_charges_e": {"H73": 0.04, "H84": 0.04, "mean of all atoms": 0.04}, "homo_lumo_gap_eV": {"r²SCAN+rVV10": 10.91, "HSE06-D3(BJ)": 11.48}}]}, "structures": {"about": "Positions in Å of the reacting groups and the atoms that hold them, with the vacuum along +z. The minima and saddles are r²SCAN+rVV10's. The slab is periodic in its plane, so two bonded atoms may be printed a cell apart.", "the path's start": "Ge41 4.21 4.07 13.96; Si42 7.00 6.84 13.84; Si49 6.12 5.02 15.05; Ge52 7.82 3.28 15.13; H73 5.87 5.37 16.51; F81 2.86 5.76 16.58; H82 3.41 6.49 16.80; F83 4.82 7.48 17.00; H84 5.43 6.79 16.78", "the saddle": "Ge41 4.19 4.04 13.93; Si42 7.02 6.87 13.81; Si49 5.96 5.18 15.05; Ge52 7.72 3.38 15.14; H73 6.29 5.20 16.71; F81 4.56 6.51 15.65; H82 4.82 6.86 16.75; F83 5.34 6.88 17.72; H84 5.98 5.90 17.23", "the path's end": "Ge41 4.21 4.07 13.94; Si42 7.00 6.85 13.83; Si49 6.08 5.06 15.05; Ge52 7.79 3.30 15.15; H73 8.43 5.29 18.12; F81 5.69 5.56 16.56; H82 5.49 7.26 16.68; F83 5.43 8.17 16.49; H84 8.14 5.93 18.35"}, "run_times": ["search for the step's paths with the learned potential PET-MAD and D3(BJ) (84 atoms): 1,119 s on 16 vCPUs (AMD EPYC).", "starts for a second search with the learned potential PET-MAD and D3(BJ) (84 atoms): 196 s on 8 vCPUs (Intel Xeon).", "searches for saddles and their ends with a learned potential, and not DFT (84 atoms): 47 s on one shared H100.", "single points on a second search's paths with the learned potential PET-MAD and D3(BJ) (84 atoms): 31 s on 4 vCPUs (AMD EPYC).", "r²SCAN+rVV10 relaxation, with the learned potential PET-MAD choosing the steps, 9 runs (80 to 84 atoms): 38 to 134 s each on 16 vCPUs (AMD EPYC).", "r²SCAN+rVV10 single point, with a search for lower electronic states, 12 runs (80 to 84 atoms): 77 to 200 s each on 16 vCPUs (AMD EPYC, Intel Xeon).", "r²SCAN+rVV10 relaxation of a molecule in the DFT code, with the learned potential PET-MAD choosing the steps, 3 runs (2 atoms): 11 to 26 s each on 8 vCPUs (AMD EPYC).", "r²SCAN+rVV10 single point of a molecule in the DFT code, with a search for lower electronic states, 3 runs (2 atoms): 17 to 33 s each on 8 vCPUs (AMD EPYC).", "r²SCAN+rVV10 search for saddles and their ends in the DFT code, with the learned potential PET-MAD choosing the steps (84 atoms): 1,115 s on 16 vCPUs (AMD EPYC).", "search for the lowest product with the learned potential PET-MAD and D3(BJ), 2 runs (82 to 84 atoms): 67 to 81 s each on 16 vCPUs (AMD EPYC).", "first guesses at the step's saddles with the learned potential PET-MAD and D3(BJ) (82 atoms): 222 s on 16 vCPUs (AMD EPYC).", "relaxations with a learned potential, and not DFT (80 atoms): 13 s on one shared H100.", "checks of the proposed structures with the learned potential PET-MAD and D3(BJ) (82 atoms): 21 s on 8 vCPUs (AMD EPYC).", "rev-vdW-DF2 single point of a molecule in the DFT code, with a search for lower electronic states, 3 runs (2 atoms): 9 to 17 s each on 8 vCPUs (AMD EPYC, Intel Xeon).", "RPBE single point of a molecule in the DFT code, with a search for lower electronic states, 3 runs (2 atoms): 6 to 11 s each on 8 vCPUs (AMD EPYC, Intel Xeon).", "HSE06-D3(BJ) single point of a molecule in the DFT code, with a search for lower electronic states, 3 runs (2 atoms): 12 to 17 s each on 8 vCPUs (AMD EPYC).", "ωB97M-V single point of a molecule in the DFT code, with a search for lower electronic states, 3 runs (2 atoms): 30 to 57 s each on 8 vCPUs (AMD EPYC, Intel Xeon).", "rev-vdW-DF2 single point, with a search for lower electronic states (80 atoms): 45 s on 16 vCPUs (AMD EPYC).", "RPBE single point, with a search for lower electronic states (80 atoms): 48 s on 16 vCPUs (AMD EPYC).", "HSE06-D3(BJ) single point, with a search for lower electronic states (80 atoms): 22 s on one H200.", "ωB97M-V single point, with a search for lower electronic states (80 atoms): 58 s on one H100.", "rev-vdW-DF2 single points on 4 structures in the DFT code, with a search for lower electronic states (84 atoms): 490 s on 16 vCPUs (Intel Xeon).", "RPBE single points on 4 structures in the DFT code, with a search for lower electronic states (84 atoms): 351 s on 16 vCPUs (AMD EPYC).", "HSE06-D3(BJ) single points on 4 structures in the DFT code, with a search for lower electronic states (84 atoms): 68 s on one H200.", "ωB97M-V single points on 4 structures in the DFT code, with a search for lower electronic states (84 atoms): 207 s on one H200.", "r²SCAN+rVV10 force constants by finite differences in the DFT code, 5 runs (80 to 84 atoms): 286 to 1,031 s each on 16 vCPUs (AMD EPYC, Intel Xeon).", "r²SCAN+rVV10 force constants by finite differences in the DFT code, 3 runs (2 atoms): 25 to 31 s each on 8 vCPUs (AMD EPYC).", "single points of a molecule or a capped cluster in HSE06-D3(BJ), ωB97M-V, r²SCAN+rVV10, in a triple-zeta basis, in the DFT code, 8 runs (2 to 18 atoms): 3 to 19 s each on 8 vCPUs (AMD EPYC, Intel Xeon).", "CCSD(T) of a molecule or a capped cluster in a triple-zeta basis, with MP2 in a quadruple-zeta one, in the DFT code, 5 runs (14 to 18 atoms): 31 to 74 s each on 16 vCPUs (AMD EPYC, Intel Xeon).", "CCSD(T) of a molecule or a capped cluster in a triple-zeta basis, with MP2 in a quadruple-zeta one, in the DFT code, 3 runs (2 atoms): 3 to 5 s each on 8 vCPUs (AMD EPYC, Intel Xeon)."]}